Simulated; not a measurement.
{"title": "On β-PbF₂(111), one Pb atom takes 2 NH₃", "sort": "ligand addition", "process": "A model of a step in thermal atomic layer etching. Materials and reagents are varied systematically, so this pair needn't be a known or workable etch.", "surface": "β-PbF₂(111). The reacting atom is one of the top Pb atoms, chosen for its low coordination. It starts with 7 F as neighbours, of which no F is terminal.", "notation": "Each energy is that of its equation's right side less the left, so it's negative where energy is released. What isn't in square brackets is a gas.", "series": [{"series": "On fluorides and fluorinated surfaces, a metal atom takes 2 NH₃", "what_changes": "the surface", "here": "β-PbF₂(111)"}, {"series": "On the (111) face of a fluorite difluoride, a metal atom takes 2 NH₃", "what_changes": "the compound", "here": "PbF₂"}, {"series": "On β-PbF₂(111), one Pb atom takes 2 of a neutral base", "what_changes": "the ligand", "here": "NH₃"}, {"series": "On β-PbF₂(111), one Pb atom takes one NH₃ after another", "what_changes": "their number", "here": 2}], "method": {"slab": "The slab was cut from the crystal, at r²SCAN+rVV10's lattice, as a stoichiometric and nonpolar one whose ending the learned potential PET-MAD chose. Both its sides were relaxed in r²SCAN+rVV10 before its lowest atoms were held. For this record DFT relaxed all but the 18 held atoms of the slab's 81 (Pb₂₇F₅₄), in a periodic cell of 12.50 by 12.50 Å at 60° (1.35 nm²) that is 27.5 Å high.", "dft": "Plane-wave PAW DFT in our DFT code, with a cutoff of 570 eV (around which the plane waves fade out), the Γ point alone, Gaussian smearing of 0.02 eV and a dipole correction. Each gas is one molecule in a box, at the same cutoff. Structures were converged on r²SCAN+rVV10's own forces, to 0.03 eV/Å unless a doubt says otherwise, by our optimiser, in which a learned potential only chooses the next point. Each energy is then a single point with a search for lower electronic states, magnetic ones included. The values in HSE06-D3(BJ), rev-vdW-DF2, RPBE and ωB97M-V are such single points on r²SCAN+rVV10's structures, and not those methods' own minima or saddles. RPBE has no dispersion term, so can put a state that dispersion binds, as it does a large adsorbed molecule, far too high.", "search": "Each changed surface was searched with the potential PET-MAD-S 1.6, learned from r²SCAN without spin, with D3(BJ) added, in 144 to 528 relaxations from random starts, short hot dynamics, ligands placed anew and hops of anions. Only forms in which every ligand is whole and bonded to the reacting atom, and no other metal atom has moved by over 1.6 Å, were counted. Those counts include a deeper search, from new starts and with more moves of anions, for the surface with 2 NH₃ on its Pb atom and the surface without its Pb atom and 2 F. The vacancy was also searched without the limit on moves, which gained 0.1 eV at most. Molecules' shapes and spins were searched with the learned potential OrbMol-v2. DFT relaxed the lowest one or few of each, and its own lowest is given. A lower form may exist.", "crystal": "The bulk crystal is PbF₂ in the space group Fm-3m, relaxed in r²SCAN+rVV10, with a 6×6×6 mesh of k-points."}, "known_errors": ["This sort of step hasn't been checked against measurements on surfaces.", "A search with twice the effort and another seed led DFT to a form of one of the changed surfaces over 0.1 eV lower in 11 of 46 repeated cases (by up to 1.33 eV). Those repeats were made without any deeper search. On halides, slabs with 1.5 to 2.1 times the atoms changed 12 cases' energies by 0.076 eV on average (2.1% of their mean size), and by at most 0.22. VASP, on the same structures and where it found the same total moments, changed 26 cases' energies by 0.035 eV on average (1.3% of their mean size), and by at most 0.18. A finer k-mesh changed 24 cases' energies by 0.007 eV on average (0.2% of their mean size), and by at most 0.08.", "With two or more ligands on the atom, one search alone can miss a far lower form. ", "Molecules and crystals passed our check of the changes between like cases, against measured or tabulated enthalpies, which include the vibrations that these energies lack. r²SCAN+rVV10's mean errors, with their shares of the enthalpies' mean size, were 0.17 eV (5%) for 19 sublimations of halides, 0.10 eV (9%) for 13 gaseous dimers and adducts, 0.31 eV (33%) for 9 gas reactions that each exchange two to four F for Cl (half of it from InF₃ alone) and 0.33 eV (35%) for 4 reactions that form gaseous acetylacetonates. In the first two groups its values mostly lie above the enthalpies. On r²SCAN+rVV10's structures the four shares were 4, 8, 50 and 52% in HSE06-D3(BJ); 11, 10, 39 and 46% in rev-vdW-DF2; 43, 42, 41 and 53% in RPBE; 4, 5, 35 and 24% in ωB97M-V.", "Energies are electronic ones, extrapolated to no smearing, with no zero-point, thermal or entropy terms and no spin–orbit coupling. They hold for this slab and coverage, and the slab's size wasn't varied for this case.", "These are differences between minima. No barrier was calculated, nor any decomposition of the ligands, and each gas is the one written molecule, though some would condense or form larger ones."], "doubts": ["Some of these results are doubtful; see the notes after them."], "values": [{"quantity": "energy to take up the last ligand", "definition": "[the surface with 1 NH₃ on its Pb atom] + NH₃ → [the surface with 2 NH₃ on its Pb atom]", "eV": {"r²SCAN+rVV10": -0.35, "HSE06-D3(BJ)": -0.33, "rev-vdW-DF2": -0.26, "RPBE": 0.09, "ωB97M-V": -0.31}, "agreement": "The 4 methods with dispersion agree on the sign, and span 0.09 eV, or 26% of r²SCAN+rVV10's value. RPBE, without dispersion, has the opposite sign to r²SCAN+rVV10."}, {"quantity": "energy for the atom to leave with its ligands", "definition": "[the surface with 2 NH₃ on its Pb atom] → [the surface without its Pb atom and 2 F] + PbF₂(NH₃)₂", "eV": {"r²SCAN+rVV10": 2.1, "HSE06-D3(BJ)": 2.59, "rev-vdW-DF2": 2.66, "RPBE": 2.19, "ωB97M-V": 2.17}, "agreement": "The 4 methods with dispersion agree on the sign, and span 0.56 eV, or 27% of r²SCAN+rVV10's value. RPBE, without dispersion, has the same sign as r²SCAN+rVV10."}, {"quantity": "energy for the atom to leave as its plain halide", "definition": "[the starting surface] → [the surface without its Pb atom and 2 F] + PbF₂", "eV": {"r²SCAN+rVV10": 2.88, "HSE06-D3(BJ)": 3.24, "rev-vdW-DF2": 3.33, "RPBE": 2.96, "ωB97M-V": 2.92}, "agreement": "The 4 methods with dispersion agree on the sign, and span 0.45 eV, or 16% of r²SCAN+rVV10's value. RPBE, without dispersion, has the same sign as r²SCAN+rVV10."}, {"quantity": "energy of the whole removal from this site", "definition": "[the starting surface] + 2 NH₃ → [the surface without its Pb atom and 2 F] + PbF₂(NH₃)₂", "eV": {"r²SCAN+rVV10": 1.18, "HSE06-D3(BJ)": 1.68, "rev-vdW-DF2": 1.85, "RPBE": 1.92, "ωB97M-V": 1.33}, "agreement": "The 4 methods with dispersion agree on the sign, and span 0.67 eV, or 57% of r²SCAN+rVV10's value. RPBE, without dispersion, has the same sign as r²SCAN+rVV10."}, {"quantity": "energy of the whole removal from the bulk crystal", "definition": "[one Pb atom's share of the bulk crystal] + 2 NH₃ → PbF₂(NH₃)₂", "eV": {"r²SCAN+rVV10": 0.91, "HSE06-D3(BJ)": 0.94, "rev-vdW-DF2": 0.83, "RPBE": 0.39, "ωB97M-V": 0.96}, "agreement": "The 4 methods with dispersion agree on the sign, and span 0.13 eV, or 14% of r²SCAN+rVV10's value. RPBE, without dispersion, has the same sign as r²SCAN+rVV10."}], "notes": ["In the search for the surface with 2 NH₃ on its Pb atom, the learned potential met a form 0.16 eV below its own lowest, in which a ligand was no longer bonded to the reacting atom, and which DFT didn't calculate. That form was passed over, so the state may be metastable."], "states": {"about": "All of these are r²SCAN+rVV10's, unless a key names another method. An atom's number is its place in the cell, and a bonded neighbour is any atom within about 1.3 times the sum of the covalent radii. A slab's gap and edges are those of the whole thin slab at its k-points, surface states and underside included, so they aren't the material's own. Where a molecule has no bound empty level, its LUMO is a state of its box. The dipole is the whole cell's, and is positive where its positive end is on top. Numbers differ from state to state. Positions are those of the reacting atom, its ligands and their bonded neighbours, or of the atoms around a vacancy, with the vacuum along +z.", "each": [{"state": "the starting surface", "formula": "Pb₂₇F₅₄", "bonded_neighbours_Å": {"Pb26": "F46 2.46, F64 2.48, F66 2.49, F72 2.50, F51 2.57, F37 2.57, F59 2.57"}, "bonds_that_tie_it_to_the_surface_Å": {"Pb26": [2.46, 2.48, 2.49, 2.5, 2.57, 2.57, 2.57]}, "bader_charges_e": {"Pb26": 1.61}, "gap_eV": {"r²SCAN+rVV10": 4.77, "HSE06-D3(BJ)": 5.63}, "band_edges_from_the_vacuum_eV": {"r²SCAN+rVV10": {"highest_filled": -6.68, "lowest_empty": -1.91}, "HSE06-D3(BJ)": {"highest_filled": -7.22, "lowest_empty": -1.59}}, "dipole_e_Å": 0.02, "positions_Å": "Pb26 4.16 7.22 13.39; F37 2.08 8.42 12.50; F46 4.16 7.21 10.93; F51 6.25 8.42 12.49; F59 4.17 4.81 12.49; F64 4.16 9.62 14.04; F66 2.08 6.01 14.03; F72 6.25 6.01 14.04"}, {"state": "the surface with 1 NH₃ on its Pb atom", "formula": "Pb₂₇NH₃F₅₄", "other_starts_relaxed_by_dft_lie_higher_by_eV": [0.0, 0.0, 0.04], "bonded_neighbours_Å": {"Pb26": "F66 2.48, F64 2.48, F72 2.49, N82 2.57"}, "bonds_that_tie_it_to_the_surface_Å": {"Pb26": [2.48, 2.48, 2.49]}, "ligands'_bonds_to_metal_atoms_Å": ["NH₃: N82–Pb26 2.57"], "rise_from_its_starting_place_Å": 0.08, "bader_charges_e": {"Pb26": 1.57, "N82": -1.1, "sum over the ligands": 0.1}, "gap_eV": {"r²SCAN+rVV10": 4.71, "HSE06-D3(BJ)": 5.48}, "dipole_e_Å": 0.42}, {"state": "the surface with 2 NH₃ on its Pb atom", "formula": "Pb₂₇N₂H₆F₅₄", "other_starts_relaxed_by_dft_lie_higher_by_eV": [0.0, 0.0, 0.01], "bonded_neighbours_Å": {"Pb26": "F66 2.40, F37 2.43, F64 2.45, N86 2.61"}, "bonds_that_tie_it_to_the_surface_Å": {"Pb26": [2.4, 2.43, 2.45]}, "ligands'_bonds_to_metal_atoms_Å": ["NH₃: N82–Pb26 2.75", "NH₃: N86–Pb26 2.61"], "rise_from_its_starting_place_Å": 0.44, "bader_charges_e": {"Pb26": 1.54, "N82": -1.13, "N86": -1.12, "sum over the ligands": 0.12}, "gap_eV": {"r²SCAN+rVV10": 4.67, "HSE06-D3(BJ)": 5.44}, "band_edges_from_the_vacuum_eV": {"r²SCAN+rVV10": {"highest_filled": -5.94, "lowest_empty": -1.27}, "HSE06-D3(BJ)": {"highest_filled": -6.51, "lowest_empty": -1.07}}, "dipole_e_Å": 0.57, "positions_Å": "Pb26 3.88 7.35 13.83; F37 2.11 8.39 12.53; F64 4.24 9.74 14.20; F66 2.01 5.90 14.19; N82 4.54 6.20 16.24; H83 4.69 6.59 17.17; H84 5.44 5.94 15.85; H85 3.99 5.35 16.35; N86 2.30 8.32 15.66; H87 1.45 8.81 15.36; H88 2.86 8.95 16.22; H89 2.03 7.53 16.24"}, {"state": "NH₃", "formula": "NH₃", "bader_charges_e": {"N1": -1.05}}, {"state": "the surface without its Pb atom and 2 F", "formula": "Pb₂₆F₅₂", "other_starts_relaxed_by_dft_lie_higher_by_eV": [0.0, 0.25, 0.3, 0.65], "bonded_neighbours_Å": {"F50": "Pb20 2.33, Pb26 2.54, Pb12 2.54", "F45": "Pb12 2.37, Pb16 2.39, Pb5 2.52", "F58": "Pb25 2.28, Pb16 2.54, Pb19 2.54", "F63": "Pb26 2.42, Pb24 2.44", "Pb12": "F45 2.37, F35 2.44, F46 2.49, F50 2.54, F53 2.55, F48 2.58", "Pb26": "F53 2.32, F63 2.42, F42 2.43, F28 2.47, F50 2.54", "Pb16": "F45 2.39, F47 2.47, F58 2.54, F33 2.54, F48 2.55, F57 2.61", "Pb19": "F60 2.29, F57 2.37, F69 2.42, F62 2.50, F67 2.51, F58 2.54"}, "gap_eV": {"r²SCAN+rVV10": 4.49, "HSE06-D3(BJ)": 5.12}, "dipole_e_Å": 0.52, "positions_Å": "Pb12 6.17 8.35 10.04; Pb16 4.12 4.87 10.03; Pb19 6.11 3.58 13.36; Pb26 6.07 10.81 13.14; F45 4.17 7.19 10.60; F50 6.45 8.37 12.56; F58 3.92 4.55 12.54; F63 3.94 10.31 12.09"}, {"state": "PbF₂(NH₃)₂", "formula": "PbN₂H₆F₂", "bonded_neighbours_Å": {"Pb1": "F2 2.12, F3 2.12, N4 2.57, N8 2.57"}, "bader_charges_e": {"Pb1": 1.36, "F2": -0.77, "F3": -0.77, "N4": -1.12, "N8": -1.12}, "homo_lumo_gap_eV": {"r²SCAN+rVV10": 6.06, "HSE06-D3(BJ)": 6.41}, "positions_Å": "Pb1 8.38 9.14 8.73; F2 6.61 8.35 9.58; F3 9.45 7.32 8.84; N4 7.36 7.52 7.01; H5 6.53 7.32 7.56; H6 8.03 6.78 7.19; H7 7.12 7.55 6.03; N8 8.85 8.68 11.21; H9 9.23 9.19 11.99; H10 9.41 7.85 11.04; H11 7.91 8.38 11.42"}, {"state": "PbF₂", "formula": "PbF₂", "bonded_neighbours_Å": {"Pb1": "F2 2.04, F3 2.04"}, "bader_charges_e": {"Pb1": 1.42, "F3": -0.71}}]}, "notes_on_the_results": {"doubts": ["Against the bulk crystal the vacancy costs 0.27 eV in r²SCAN+rVV10 but 0.74 in HSE06-D3(BJ), so its form may be peculiar to the former."]}, "run_times": ["r²SCAN+rVV10 relaxation in our DFT code, with the learned potential PET-MAD choosing the steps, 18 runs (78 to 89 atoms): 27 to 163 s each on 16 vCPUs (AMD EPYC, Intel Xeon).", "r²SCAN+rVV10 single point in our DFT code, with a search for lower electronic states, 18 runs (78 to 89 atoms): 44 to 207 s each on 16 vCPUs (AMD EPYC, AMD EPYC 9755, Intel Xeon, Intel Xeon 6975P-C).", "search for low forms with the learned potential PET-MAD and D3(BJ), 7 runs (78 to 89 atoms): 880 to 4,477 s each on 16 vCPUs (AMD EPYC, Intel Xeon).", "search for low forms with the learned potential PET-MAD and D3(BJ) (81 atoms): 1,565 s on 32 vCPUs (AMD EPYC).", "rev-vdW-DF2 single point in our DFT code, with a search for lower electronic states, 5 runs (78 to 89 atoms): 28 to 52 s each on 16 vCPUs (AMD EPYC, Intel Xeon, Intel Xeon 6975P-C).", "RPBE single point in our DFT code, with a search for lower electronic states, 5 runs (78 to 89 atoms): 20 to 96 s each on 16 vCPUs (AMD EPYC, Intel Xeon, Intel Xeon 6975P-C).", "HSE06-D3(BJ) single point in our DFT code, with a search for lower electronic states (81 atoms): 15 s on one H200.", "ωB97M-V single point in our DFT code, with a search for lower electronic states (81 atoms): 24 s on one H200.", "HSE06-D3(BJ) single point in our DFT code, with a search for lower electronic states, 2 runs (85 to 89 atoms): 15 to 19 s each on one H100.", "ωB97M-V single point in our DFT code, with a search for lower electronic states, 2 runs (85 to 89 atoms): 33 s each on one H100.", "search for a molecule's low forms with the learned potential OrbMol-v2, 3 runs (3 to 11 atoms): 13 to 32 s each on 8 vCPUs (AMD EPYC).", "r²SCAN+rVV10 relaxation of a molecule in our DFT code, with the learned potential OrbMol-v2 choosing the steps, 3 runs (3 to 11 atoms): 15 to 43 s each on 16 vCPUs (AMD EPYC, Intel Xeon).", "r²SCAN+rVV10 single point of a molecule in our DFT code, with a search for lower electronic states, 3 runs (3 to 11 atoms): 36 to 137 s each on 8 vCPUs (AMD EPYC, AMD EPYC 9755).", "rev-vdW-DF2 single point of a molecule in our DFT code, with a search for lower electronic states, 3 runs (3 to 11 atoms): 23 to 66 s each on 8 vCPUs (AMD EPYC, Intel Xeon).", "RPBE single point of a molecule in our DFT code, with a search for lower electronic states, 3 runs (3 to 11 atoms): 12 to 38 s each on 8 vCPUs (AMD EPYC, Intel Xeon).", "HSE06-D3(BJ) single point of a molecule in our DFT code, with a search for lower electronic states, 2 runs (3 to 4 atoms): 23 to 27 s each on 8 vCPUs (AMD EPYC).", "ωB97M-V single point of a molecule in our DFT code, with a search for lower electronic states, 2 runs (3 to 4 atoms): 59 to 68 s each on 8 vCPUs (AMD EPYC).", "HSE06-D3(BJ) single point in our DFT code, with a search for lower electronic states, 2 runs (78 atoms): 215 to 240 s each on 16 vCPUs (AMD EPYC, Intel Xeon).", "ωB97M-V single point in our DFT code, with a search for lower electronic states, 2 runs (78 atoms): 527 to 696 s each on 16 vCPUs (AMD EPYC).", "HSE06-D3(BJ) single point of a molecule in our DFT code, with a search for lower electronic states (11 atoms): 12 s on one H100.", "ωB97M-V single point of a molecule in our DFT code, with a search for lower electronic states (11 atoms): 19 s on one H100.", "r²SCAN+rVV10 single point of the bulk crystal in our DFT code, with a search for lower electronic states (3 atoms): 4 s on 16 vCPUs (AMD EPYC).", "rev-vdW-DF2 single point of the bulk crystal in our DFT code, with a search for lower electronic states (3 atoms): 3 s on 16 vCPUs (AMD EPYC).", "RPBE single point of the bulk crystal in our DFT code, with a search for lower electronic states (3 atoms): 3 s on 16 vCPUs (AMD EPYC).", "HSE06-D3(BJ) single point of the bulk crystal in our DFT code, with a search for lower electronic states (3 atoms): 36 s on 16 vCPUs (AMD EPYC).", "ωB97M-V single point of the bulk crystal in our DFT code, with a search for lower electronic states (3 atoms): 15 s on one H200."]}